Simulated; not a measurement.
{"formula": "Ti4Ta2C3Sb3", "space_group": "C2/c", "property": "Bader charges", "method": {"name": "r²SCAN, with Bader's analysis of the density", "program": "our DFT code", "known_error": "In our tests on over 100 crystals, our DFT code's and VASP's mean charges of an element differed by 0.01 e in the median, and by about 0.3 e at most, in perchlorates, where our DFT code's match a calculation with all the electrons."}, "notes": ["A Bader charge is not an oxidation state: in a salt it's usually smaller, and in an alloy it also counts how the atoms share the space.", "Our own script averages the atoms' charges, and gives any maximum of the density on a bond between two like atoms of a non-metal or metalloid to those atoms.", "Electrons between the atoms, as in an electride, count as an atom's unless the density has a maximum there.", "The values leave out spin–orbit coupling."], "structure": {"cell": {"a": 9.91, "b": 5.724, "c": 13.292, "beta": 104.4}, "sites": [["Ti", "8f", 0.1111, 0.0792, 0.0836], ["Ti", "8f", 0.2201, 0.0856, 0.4165], ["Ta", "8f", 0.0578, 0.4148, 0.9178], ["C", "4c", 0.25, 0.25, 0], ["C", "8f", 0.084, 0.2483, 0.5], ["Sb", "4e", 0, 0.9216, 0.25], ["Sb", "8f", 0.169, 0.4144, 0.2497]], "relaxed_in": "r²SCAN", "starting_structure": "a calculated one from the Open Quantum Materials Database"}, "values": {"mean_charges_e": {"Ti": 1.49, "Ta": 1.46, "C": -2.05, "Sb": -0.91}, "mean_basin_volumes_Å3": {"Ti": 9.6, "Ta": 13.7, "C": 13.4, "Sb": 25.5}}, "ground_state": {"method": "r²SCAN", "program": "our DFT code", "energy_above_hull_meV_per_atom": 62, "magnetic_order": "none"}, "run_times": {"this_property": ["Our DFT code, r²SCAN single point with Bader charges (24 atoms, 300 k-points): 44 s on 16 vCPUs (Intel Xeon)."]}}